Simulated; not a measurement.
{"formula": "K5NpO6", "space_group": "C2/m", "property": "relaxed structure and formation energy", "method": {"name": "r²SCAN", "program": "dft", "known_error": "On compounds of Pa to Cm in our tests, with or without rVV10, it missed over 50 measured formation enthalpies by 0.07 to 0.08 eV per atom and 147 volumes by 2.2% on average."}, "notes": ["A learned potential took the relaxation's first steps, and DFT finished it. No distortion of lower symmetry was looked for, except any that an order of spins or orbitals brings, so the crystal may be unstable against one.", "The values with spin–orbit coupling rest on a further run, with no atom moved. All the others leave it out. With Pa to Cm we haven't tested the coupling's effect on the formation energy against measurement, and it can differ much between functionals and between programs.", "The hull is built from a list of measured and predicted phases of these elements, in the same method. Most of those were relaxed by a learned potential and then loosely by DFT, which in a few left the potential's cell as it was.", "In our tests the cohesive energies of Th to Cm missed by up to 1 eV per atom.", "A label such as K1 counts that element's sites, in the structure's order.", "The formation energy is relative to bcc K, α-Np and O₂ molecules.", "Our list of phases has no other structure of this formula, so none was compared.", "Neptunium has no stable isotope, so this crystal is radioactive.", "Where empty 5f levels set the gap, that in r²SCAN can be far narrower than a hybrid functional's, and we haven't tested it against measurement.", "With spin–orbit coupling a gap in r²SCAN is usually too narrow, so it needn't be nearer the real one than the gap without."], "structure": {"cell": {"a": 6.505, "b": 11.114, "c": 6.352, "beta": 110.52}, "sites": [["K", "2a", 0, 0, 0], ["K", "4g", 0, 0.3294, 0], ["K", "4h", 0, 0.1659, 0.5], ["Np", "2d", 0, 0.5, 0.5], ["O", "4i", 0.3132, 0, 0.6952], ["O", "8j", 0.1953, 0.3707, 0.7014]], "relaxed_in": "r²SCAN", "before_relaxation": {"source": "a calculated one from the Alexandria database", "space_group": "C2/m", "cell": {"a": 6.583, "b": 11.274, "c": 6.458, "beta": 110.67}, "sites": [["K", "2a", 0, 0, 0], ["K", "4g", 0, 0.3334, 0], ["K", "4h", 0, 0.1666, 0.5], ["Np", "2d", 0, 0.5, 0.5], ["O", "4i", 0.3129, 0, 0.6921], ["O", "8j", 0.194, 0.3719, 0.7015]]}}, "values": {"formation_energy_eV_per_atom": -2.224, "energy_above_hull_meV_per_atom": 0, "cohesive_energy_eV_per_atom": 4.36, "band_gap_eV": 1.61, "gap_is_direct": false, "least_direct_gap_eV": 1.63, "density_g_per_cm3": 4.08, "volume_Å3_per_atom": 17.92, "magnetic_order": "none", "formation_energy_with_spin_orbit_eV_per_atom": -2.257, "band_gap_with_spin_orbit_eV": 1.28, "least_direct_gap_with_spin_orbit_eV": 1.29, "dimensions_of_bonding": 3, "is_polar": false, "nearest_neighbours_Å": {"Np–O": 2.02, "K–O": 2.64}, "neighbours": {"K1": "6 O (4 at 2.64 and 2 at 3.27 Å)", "K2": "6 O (2 at 2.67, 2 at 2.68 and 2 at 3.14 Å)", "K3": "6 O (4 at 2.70 and 2 at 2.74 Å)", "Np": "6 O (2 at 2.02 and 4 at 2.04 Å) [NpO₆ octahedron]", "O1": "1 Np at 2.02 Å and 5 K (2 at 2.68, 2 at 2.70 and 1 at 3.27 Å)", "O2": "1 Np at 2.04 Å and 5 K (4 at 2.64 to 2.74 and 1 at 3.14 Å)"}, "shortest_distances_of_other_pairs_Å": {"K–K": 3.66, "K–Np": 3.66}, "lowest_mixture_of_other_formulas": [{"formula": "K4NpO5", "space_group": "P-1", "share_of_atoms": 0.833, "formation_energy_eV_per_atom": -2.373, "structure_is_by_analogy": true}, {"formula": "K2O2", "space_group": "Cmce", "share_of_atoms": 0.167, "formation_energy_eV_per_atom": -1.18, "structure_is_from": "the Materials Project"}], "energy_above_that_mixture_meV_per_atom": -50}, "notes_on_the_results": {"notes": ["The relaxed crystal is itself among the listed phases, one built by analogy with a form of Na₅NpO₆.", "No moments survive from a start with parallel spins.", "The band gap is indirect, from the zone-boundary point k = (0, 0, 0.5) to the zone-boundary point k = (0, 1, 0.5). The least direct gap lies at the zone-boundary point k = (0, 0, 0.5). Here k is in the reciprocal axes of the conventional cell."]}, "run_times": {"relaxation_and_ground_state": ["The learned potential PET-OMat, first guess at the structure, which DFT may not use (12 atoms): 8 s on 4 vCPUs (Intel Xeon).", "r²SCAN single point, 3 runs (12 atoms): from 4 s (3×3×3 k-mesh) to 21 s (192 k-points) on 4 vCPUs (AMD EPYC), summing to 45 s.", "r²SCAN single point (12 atoms, 36 k-points, spin-polarised): 26 s on 16 vCPUs (AMD EPYC).", "r²SCAN relaxation (12 atoms, 36 k-points, 6 steps): 31 s on 4 vCPUs (AMD EPYC).", "r²SCAN single point with band energies (12 atoms, 40 k-points, bands at 120 k-points): 8 s on 16 vCPUs (AMD EPYC).", "r²SCAN single point with band energies (12 atoms, 40 k-points, bands at 22 k-points): 19 s on 4 vCPUs (AMD EPYC).", "r²SCAN+SOC single point with band energies, 2 runs (12 atoms, 3×3×3 k-mesh): 16 s (bands at 11 k-points) and 1.7 min (with a search for the band edges over many further k-points) on 16 vCPUs (AMD EPYC).", "Together these used 48 vCPU-minutes."]}}